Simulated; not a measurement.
{"formula": "Ti3NiPt2GaAl2", "space_group": "Amm2", "property": "electric field gradients and quadrupole couplings", "method": {"name": "r²SCAN", "program": "our DFT code", "known_error": "These runs use our DFT code's usual PAW data, as the ground state did."}, "notes": ["The gradients are for atoms at rest. Vzz is the tensor's principal value of largest size. A coupling is the size of eQVzz/h, for the isotope's tabulated quadrupole moment Q (Stone, IAEA, INDC(NDS)-0833, 2021). A site's number counts its element's sites in the structure's order.", "Spin–orbit coupling is left out, which can move the gradients at and beside Pt. In our tests it moved some heavy elements' by next to nothing, and Bi's in Bi₂Se₃ by over half.", "We haven't compared a gradient at Pt with measurement, so the known error doesn't cover it.", "The gradients are those of the magnetic state, whose order, uneven filling of the orbitals or slight distortion can give a site a gradient or an asymmetry that the structure's symmetry forbids. Where it makes a site's atoms differ, the largest is given. An NQR line leaves out the hyperfine field of that order, which would split it."], "caution": "Some of these results are doubtful; see the notes after them.", "structure": {"cell": {"a": 3.058, "b": 12.315, "c": 7.153}, "sites": [["Ti", "2a", 0, 0, 0], ["Ti", "4d", 0, 0.1883, 0.4234], ["Ni", "2a", 0, 0, 0.6128], ["Pt", "4e", 0.5, 0.1693, 0.1129], ["Ga", "2b", 0.5, 0, 0.3463], ["Al", "4e", 0.5, 0.1312, 0.7496]], "relaxed_in": "r²SCAN", "starting_structure": "a calculated one from the Open Quantum Materials Database"}, "values": {"sites": {"Ti1": {"Vzz_1e21_V_per_m2": 3.72, "asymmetry": 0.58, "isotope": "49Ti", "quadrupole_coupling_size_MHz": 22.2, "highest_NQR_line_MHz": 4.59}, "Ti2": {"Vzz_1e21_V_per_m2": 2.96, "asymmetry": 0.74, "isotope": "49Ti", "quadrupole_coupling_size_MHz": 17.7, "highest_NQR_line_MHz": 3.57}, "Ni": {"Vzz_1e21_V_per_m2": 0.42, "asymmetry": 0.25, "isotope": "61Ni", "quadrupole_coupling_size_MHz": 1.64, "highest_NQR_line_MHz": 0.827}, "Pt": {"Vzz_1e21_V_per_m2": 25.7, "asymmetry": 0.25, "Vzz_axis": "along a"}, "Ga": {"Vzz_1e21_V_per_m2": 4.22, "asymmetry": 0.34, "isotope": "69Ga", "quadrupole_coupling_size_MHz": 17.4, "highest_NQR_line_MHz": 8.89}, "Al": {"Vzz_1e21_V_per_m2": 1.24, "asymmetry": 0.33, "isotope": "27Al", "quadrupole_coupling_size_MHz": 4.39, "highest_NQR_line_MHz": 1.29}}}, "ground_state": {"method": "r²SCAN", "program": "our DFT code", "energy_above_hull_meV_per_atom": 13, "magnetic_order": "ferrimagnetic", "kind_of_order_is_decided_in_this_method": false}, "notes_on_the_results": {"notes": ["By Löwdin's projections in our DFT code, Pt's d orbitals hold 8.91 electrons, and dxy + dx²−y² − (dxz + dyz)/2 − dz² is −0.04, with z along the axis of Vzz. These counts move charge from anions to cations, so they compare only between sites with like neighbours, and to about 0.03 electron. A positive imbalance makes Vzz more positive, but uneven p orbitals, which aren't counted, often outweigh it.", "The gradient at Pt is what is left of large parts that cancel.", "The gradient at Ni is less sure than the known error says. In our repeats of gradients over 0.3 × 10²¹ V/m² that passed our other checks, our DFT code's and VASP's sizes differed by over a quarter at 17 of 48 sites of Ni, against 4% of the sites of most other elements.", "At Ti1, Ti2, Ni, Ga and Al, a coarser mesh of k-points may change the gradient by up to a quarter, or by 0.04 × 10²¹ V/m² where it is small.", "The remaining notes are on the crystal's structure and ground state.", "The magnetic order is undecided, since the lowest states are too close to rank with confidence. DFT often gives a metal weak moments that the real one lacks, so this one's may not be real."]}, "run_times": {"this_property": ["Our DFT code, r²SCAN single point with electric field gradients (9 atoms, 3,072 k-points, spin-polarised): 3.8 min on 16 vCPUs (Intel Xeon).", "Our DFT code, r²SCAN single point with electric field gradients on a coarser k-mesh as a check (9 atoms, 1,440 k-points, spin-polarised): 3.5 min on 16 vCPUs (Intel Xeon).", "Our DFT code, r²SCAN single point (9 atoms, 660 k-points, spin-polarised): 67 s on 16 vCPUs (AMD EPYC).", "Together these used 2.2 vCPU-hours."]}}